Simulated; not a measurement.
{"property": "adsorption energy", "adsorbate": "SiMe3(NMe2)", "adsorbate_name": "(dimethylamino)trimethylsilane", "adsorbate_formula": "C5H15NSi", "surface": "a free monolayer of WSe₂", "series": ["Adsorption of trimethylsilyl compounds, Me3SiX, on a free monolayer of WSe₂, changing the group X", "Adsorption of SiMe3(NMe2) on layered materials, changing the material"], "definition": "The energy of the slab with one adsorbate, less those of the relaxed clean slab and the free adsorbate, so that a negative one means binding. It has no zero-point, thermal or spin–orbit term.", "method": "Plane-wave PAW DFT, with a dipole correction and Gaussian smearing of 0.01 eV, extrapolated to none. r²SCAN+rVV10 relaxed the slabs at a cutoff of 570 eV with a shifted 2×2 mesh. rev-vdW-DF2, RPBE-D3, HSE06-D3 and ωB97M-V are self-consistent single points on those structures, at 510 eV (570 for ωB97M-V). D3 is the dftd3 library's, with zero damping for RPBE and Becke–Johnson damping for HSE06. The free adsorbate is in a box, at Γ, relaxed from a conformer that the learned potential OrbMol chose. The DFT code's cutoffs are the middle of a smooth edge, and its single points have its search for lower electronic states. The slab's runs have no spin, and that with the adsorbate was tested for a magnetic state.", "slab": "The sheet has the bulk crystal's lattice, and one atom is held so that it can't drift. Its cell has 32 Se and 16 W, and one adsorbate on one side, which is 0.66 per nm².", "search": "The learned potential PET-MAD with D3 and another learned potential proposed poses from 240 starts and 48 further moves. DFT took a few steps in 10 trials, and went on to relax 3. The search was for the whole molecule, and didn't look for its reactions, whose products may lie much lower. Starts were put in contact, so a barrier may lie between the gas and a structure here.", "known_errors": "Against 9 measured energies of hydrocarbons, N₂ and CO on graphite or graphene, r²SCAN+rVV10 passed our check. It missed them by 0.01 eV on average (3% of their mean), and changes between like cases by 0.02 eV (7%). The other methods' errors in the energies were 6% in rev-vdW-DF2 and 6% in RPBE-D3. None of those adsorbates had Si, so this case counts as unchecked. In 76 adsorptions of molecules on silicon and, less often, its oxide and nitride, mostly weak ones, the mean differences from our values corrected to CCSD(T) were 8% (0.05 eV) for r²SCAN+rVV10, 10% for rev-vdW-DF2, 12% for ωB97M-V, 15% for RPBE-D3 and 17% for HSE06-D3. In 70 random cases, two searches that were at least as thorough as this one differed by over 0.05 eV in five (by up to 1.2 eV, or about 50%), and in a sixth only one of them found a minimum with the molecule whole. So a lower structure is missed in a few per cent or more. In 25 cases, 1.3 to 2 times the area moved the energy by 0.02 eV on average (1%), and 0.19 at most. In 27 cases on nine crystalline faces, a slab half as thick again moved it by 0.01 eV on average (1%) and 0.08 at most, but on rutile TiO₂(110) the thickness moved it by up to 0.3 eV (12%).", "adsorption_energy_eV": {"r²SCAN+rVV10": -0.53, "rev-vdW-DF2": -0.5, "RPBE-D3": -0.65, "HSE06-D3": -0.82, "ωB97M-V": -0.66}, "agreement": "The 5 functionals agree on the sign. They span 0.32 eV, or 60% of r²SCAN+rVV10's value.", "log10_of_the_desorption_rate_per_s": {"about": "Only an estimate, which takes the binding energy for the barrier. Its prefactor of 1e16 per second is assumed, and could be off by two or three powers of ten. Each 0.1 eV of error in the energy is about another, and r²SCAN+rVV10 mostly binds too strongly, so the true rate is probably higher, and may lie outside the range. A reaction may come first.", "150 °C": {"r²SCAN+rVV10": 10, "range_over_the_functionals": [6, 10]}, "300 °C": {"r²SCAN+rVV10": 11, "range_over_the_functionals": [9, 12]}}, "in_r²SCAN+rVV10": {"geometry": {"about": "A bond here is a distance within 0.4 Å of the sum of two covalent radii, or 0.3 Å with H.", "binding": "No atom of it is within bonding distance of the surface, and it has no ordinary hydrogen bond.", "pair_that_comes_nearest_to_a_bond_ang": {"adsorbate H to surface Se": 2.98}, "height_of_its_lowest_N_over_the_outermost_Se_ang": 3.28, "its_most_changed_bonds_free_and_adsorbed_ang": {"Si–N": [[1.735, 1.746]]}, "largest_move_in_the_slab_but_for_H_ang": {"Se": 0.01}, "shortest_distance_to_its_periodic_images_ang": 7.47}, "parts_of_the_energy_eV": {"straining_the_slab": 0.0, "straining_the_adsorbate": 0.01, "joining_the_two_in_those_shapes": -0.54}, "rVV10's_term_within_the_whole_eV": -0.42, "bader_charges_e": {"net_on_the_adsorbate's_atoms": -0.01}, "dipole_of_the_free_adsorbate_debye": 0.21, "shift_of_the_vacuum_level_on_adsorption_eV": -0.18, "structure": {"about": "In Å, from the slab's nearest atom, with z along the outward normal.", "cell_ang": [[13.2, 0.0, 0.0], [-6.6, 11.431, 0.0], [0.0, 0.0, 24.0]], "adsorbate": ["Si -3.27 1.84 4.03", "C -3.18 1.76 5.90", "H -2.29 2.28 6.28", "H -4.05 2.23 6.36", "H -3.14 0.73 6.25", "C -3.35 3.63 3.50", "H -4.33 4.06 3.77", "H -3.23 3.74 2.42", "H -2.59 4.25 3.99", "C -4.80 0.93 3.47", "H -4.87 0.89 2.38", "H -5.70 1.44 3.84", "H -4.84 -0.10 3.85", "C -0.60 1.81 3.42", "N -1.87 1.11 3.29", "C -1.70 -0.33 3.45", "H -0.73 2.87 3.22", "H 0.12 1.42 2.69", "H -0.15 1.69 4.42", "H -2.65 -0.85 3.28", "H -1.34 -0.60 4.46", "H -0.98 -0.71 2.73"], "nearest_atoms_of_the_slab": ["Se 0.00 0.00 0.00", "Se -3.29 0.00 0.01", "Se -1.65 2.85 0.01", "Se -6.60 0.00 0.01", "Se -4.95 2.86 0.01", "Se -3.30 5.72 0.01", "Se 1.65 2.86 0.01", "Se -1.65 -2.86 0.01", "W -4.95 0.95 -1.65", "W -3.30 3.81 -1.65"]}}, "orbital_levels_from_the_vacuum_eV": {"about": "A thin slab's edges differ from a thick crystal's, and may be those of either face. An empty level within 1.2 eV of the vacuum is left out.", "r²SCAN+rVV10": {"clean_slab_over_the_whole_zone": {"highest_filled": -5.35, "lowest_empty": -3.65}, "free_adsorbate": {"highest_filled": -4.97}, "clean_slab_on_the_mesh": {"highest_filled": -5.4, "lowest_empty": -3.58}, "with_the_adsorbate_on_the_mesh": {"highest_filled": -5.13, "lowest_empty": -3.4, "shares_of_those_on_the_adsorbate": [0.93, 0.0]}}, "HSE06": {"clean_slab_over_the_whole_zone": {"highest_filled": -5.48, "lowest_empty": -3.44}, "free_adsorbate": {"highest_filled": -5.67}, "clean_slab_on_the_mesh": {"highest_filled": -5.54, "lowest_empty": -3.36}, "with_the_adsorbate_on_the_mesh": {"highest_filled": -5.38, "lowest_empty": -3.2, "shares_of_those_on_the_adsorbate": [0.0, 0.0]}}}, "runs_below": "They are those on the slab with its adsorbate, and any that ran out of memory. The references' had like inputs, and are left out with their warnings. The first steps were stopped after six on purpose, which the DFT code can call a failure.", "run_times": ["relaxations with a learned potential, and not DFT (70 atoms): 54 s on one shared H100.", "search for poses with the learned potential PET-MAD-S 1.6.0 and D3 (70 atoms): 951 s on 16 vCPUs (AMD EPYC).", "r²SCAN+rVV10 first steps from several poses in the DFT code, 3 runs (70 atoms): 418 to 1,170 s each on 8 vCPUs (AMD EPYC).", "r²SCAN+rVV10 relaxation, 2 runs (70 atoms): 74 to 592 s each on 8 vCPUs (AMD EPYC).", "r²SCAN+rVV10 single point, 2 runs (70 atoms): 450 to 546 s each on 16 vCPUs (AMD EPYC).", "rev-vdW-DF2 and RPBE single points (70 atoms): 86 s on 8 vCPUs (AMD EPYC).", "HSE06 single point (70 atoms): 28 s on one H100.", "ωB97M-V single point (70 atoms): 64 s on one H200."]}